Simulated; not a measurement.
{"formula": "Ba3GeO", "space_group": "Pnma", "property": "large polarons", "method": {"name": "r²SCAN+rVV10, by Fröhlich's model and Feynman's solution of it, from the band masses, the Born charges and the vibrations at Γ, with the response to a field in r²SCAN", "program": "dft", "known_error": "In our tests on six simple semiconductors and halides, the electrons' coupling lay within 20% of the value that follows from measurements in five (listed by Devreese, arXiv:cond-mat/0004497) and was half of it in CuCl (whose measured phonon we took from memory), and holes, edges of d or f bands and compounds of Pb, Bi or Po weren't tested."}, "notes": ["Masses are in electron masses, at the polar phonons' energy from each band edge, and α is the Fröhlich coupling. The model leaves out short-range forces, which can trap a carrier whatever its α.", "Here k is in the reciprocal vectors of the cell that is given."], "caution": "Some of these results are doubtful; see the notes after them.", "structure": {"cell": {"a": 7.582, "b": 10.701, "c": 7.513}, "sites": [["Ba", "4c", 0.0147, 0.25, 0.0733], ["Ba", "8d", 0.2171, 0.0381, 0.7162], ["Ge", "4c", 0.4706, 0.25, 0.9903], ["O", "4a", 0, 0, 0]], "relaxed_in": "r²SCAN+rVV10", "starting_structure": "a calculated one from the Materials Project"}, "values": {"electron_frohlich_coupling": 0.701, "electron_polaron_binding_meV": 15, "electron_polaron_mass_m_e": 0.46, "hole_frohlich_coupling": 0.965, "hole_polaron_binding_meV": 20, "hole_polaron_mass_m_e": 0.69, "mean_longitudinal_polar_phonon_meV": 21}, "ground_state": {"method": "r²SCAN+rVV10", "program": "dft", "energy_above_hull_meV_per_atom": 0, "magnetic_order": "none"}, "notes_on_the_results": {"notes": ["ε∞ is 14.09 and ε₀ is 34.1, and 1/ε∞ − 1/ε₀, as a mean over directions, is 0.0416. The longitudinal polar modes that screen most lie between 13 and 28 meV.", "Electrons, at Γ: the conductivity mass is 0.40, and α uses ⟨√m⟩² = 0.42. Summed over the polar modes, α is 0.70, and with a mean phonon of 21 meV the length √(ħ/2mω) is 20.7 Å. The polaron is bound by 14.9 meV, and its mass is 0.46. With the band's anisotropy, the coupling adds to the polaron's mass, to first order, as α = 0.81 would in a round band. By direction and band, the masses run from about 0.21 to 0.93 or more, so one mass stands for them only roughly.", "Holes, at a point near k = (0, 0.1, 0): the conductivity mass is 0.55, and α uses ⟨√m⟩² = 0.78. Summed over the polar modes, α is 0.97, and with a mean phonon of 21 meV the length √(ħ/2mω) is 15.2 Å. The polaron is bound by 20.5 meV, and its mass is 0.69. With the band's anisotropy, the coupling adds to the polaron's mass, to first order, as α = 1.30 would in a round band. By direction and band, the masses run from about 0.16 to 2.9 or more, so one mass stands for them only roughly. At Γ the valence bands are within 0.02 eV of this edge, which a parabola with that conductivity mass wouldn't be, so the holes' values are rough.", "Each band within 0.12 eV of an edge is calculated out to 0.4 Å⁻¹ from it, and interpolated smoothly between the calculated directions. The conductivity mass is from the carriers' mean squared speed in those bands, by Boltzmann's weights. Their kT is set to two fifths of the phonons' energy, so that a parabolic band's current would be carried at that energy.", "For the coupling and the range of masses, a band is taken as a parabola in each direction, which understates α and the polaron's mass where it flattens further out. Where it doesn't reach the phonons' energy, the parabola is fitted where it comes nearest to that, and is rough. In the coupling, a split-off band counts by its Boltzmann factor at 300 K, or is left out if it's over 0.04 eV away and flat in some direction. A polaron's mass is the conductivity mass times the factor that Feynman's whole solution gives for the ellipsoid that best fits its band.", "With so narrow a calculated gap, ε∞ and a light band's mass can be far off, and the polarons' values with them.", "The remaining notes are on the crystal's structure and ground state.", "In r²SCAN+rVV10, a gap as narrow as this crystal's is often half the real one, or less."]}, "run_times": {"this_property": ["r²SCAN+rVV10 finite-difference Γ-point phonons with their ground state (20 atoms, 72 k-points): 14 min on 16 vCPUs (AMD EPYC).", "r²SCAN DFPT permittivity and Born charges with their ground state (20 atoms, 72 k-points, 1,440-point k-mesh for the field's response in a reduced basis): 33 min on 16 vCPUs (AMD EPYC).", "r²SCAN+rVV10 single point with band energies, 2 runs (20 atoms, 36 k-points): 22 s (bands at 98 k-points) and 49 s (bands at 56 k-points) on 16 vCPUs.", "Together these used 13 vCPU-hours."]}}